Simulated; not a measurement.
{"material": "amorphous Fe₇₅B₁₅Hf₁₀", "nominal_atomic_percent": {"B": 15.0, "Fe": 75.0, "Hf": 10.0}, "how_its_cells_were_made": "The learned potential PET-OMat-S 1.0 cooled 4 melts of about 100 atoms (starting temperature 3500 to 4200 K) at 96 to 120 K/ps, with its pressure corrected to DFT's, to 45% of their starting temperature, and then to 300 K in a few ps. VASP, in r²SCAN at one k-point, with collinear spin from a ferromagnetic start, then relaxed each glass's atoms and volume at 0 K. So fast a quench leaves more disorder than a real glass has, and the composition may really crystallise or unmix.", "cell": "Number 3 of 4. One cell's values scatter about the glass's.", "atoms_in_the_cell": {"B": 14, "Fe": 73, "Hf": 10}, "structure": {"method": "A learned potential's quench, relaxed in r²SCAN by VASP.", "cubic_cell_side_angstrom": 10.487, "positions_angstrom": {"B": [[0.81, 8.03, 8.87], [4.11, 9.61, 1.92], [1.84, 7.5, 1.09], [0.9, 7.69, 4.08], [0.91, 3.67, 0.25], [2.66, 1.09, 1.16], [4.1, 4.4, 7.25], [6.7, 6.45, 2.84], [10.31, 2.49, 1.2], [7.24, 3.77, 7.78], [10.15, 4.79, 6.93], [9.66, 10.16, 10.16], [9.59, 3.91, 4.06], [4.38, 1.74, 4.89]], "Fe": [[4.82, 8.45, 8.06], [8.78, 0.12, 8.34], [6.8, 4.86, 9.8], [0.11, 3.11, 5.72], [0.76, 6.3, 7.96], [4.43, 0.73, 0.26], [3.34, 6.45, 7.32], [8.83, 5.26, 8.56], [9.31, 8.05, 9.01], [3.37, 2.49, 6.7], [8.21, 8.02, 2.54], [2.36, 8.84, 7.44], [4.2, 1.55, 2.63], [8.53, 2.9, 2.49], [9.09, 3.83, 0.06], [7.44, 8.69, 6.82], [0.94, 9.97, 9.23], [2.65, 8.18, 2.99], [2.52, 9.56, 0.58], [3.66, 3.01, 0.75], [5.52, 8.28, 2.8], [7.89, 9.21, 0.39], [10.29, 4.47, 2.09], [3.75, 3.63, 3.75], [0.15, 6.92, 2.4], [1.74, 2.58, 2.07], [6.44, 0.23, 9.4], [6.89, 9.38, 4.44], [10.46, 9.4, 2.94], [2.19, 0.13, 2.93], [6.44, 7.03, 0.87], [3.53, 0.06, 8.66], [7.68, 2.4, 9.32], [9.25, 2.83, 7.6], [1.31, 4.0, 3.9], [8.99, 6.76, 6.68], [8.24, 2.47, 4.84], [8.28, 4.5, 6.0], [4.36, 5.18, 5.43], [10.45, 1.77, 3.46], [2.64, 7.64, 9.56], [2.21, 1.8, 4.65], [8.58, 1.14, 0.69], [1.28, 9.64, 5.03], [5.68, 3.18, 6.14], [7.01, 7.69, 9.06], [10.31, 8.95, 7.07], [8.64, 5.77, 3.54], [0.5, 0.45, 1.15], [6.94, 6.99, 4.81], [8.79, 6.56, 0.38], [10.24, 1.78, 9.61], [5.02, 4.95, 1.07], [5.11, 8.96, 10.45], [6.32, 1.4, 4.04], [7.52, 4.96, 1.59], [4.43, 10.16, 3.96], [2.14, 1.83, 9.82], [3.19, 0.07, 6.0], [6.19, 10.35, 1.87], [2.45, 6.1, 4.39], [7.38, 1.76, 7.01], [3.91, 7.33, 1.12], [10.48, 5.68, 4.99], [4.63, 6.15, 3.26], [8.34, 0.27, 2.91], [0.64, 3.77, 8.55], [9.4, 8.12, 4.76], [1.93, 4.58, 6.48], [4.86, 6.47, 9.53], [1.29, 7.38, 6.01], [0.52, 5.92, 10.34], [0.15, 8.46, 0.57]], "Hf": [[9.07, 0.23, 5.51], [6.43, 4.21, 3.89], [6.18, 5.89, 7.21], [2.85, 4.73, 9.29], [5.08, 2.7, 8.78], [6.34, 2.49, 1.15], [5.58, 0.22, 6.57], [1.07, 1.12, 7.26], [2.41, 5.24, 1.8], [4.3, 7.98, 5.38]]}}, "density": {"method": "The volume that VASP's r²SCAN gave after the learned potential's quench.", "known_error": "Against 31 measured amorphous metals it was 3% high on average, and its root-mean-square error in a change was 9%.", "g_per_cm3": 8.66}}